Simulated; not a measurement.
{"formula": "MgSnAsP", "space_group": "I2_12_12_1", "property": "point defect", "of": {"defect": "Sb on Sn's site"}, "method": {"name": "DD-RSH-CAM supercell at one k-point, with the atoms held where r²SCAN+rVV10 left them after a search in PBEsol, and corrected for its size", "program": "VASP 6.6.1, with our DFT code for the band gap and the permittivities, and pydefect 0.10.1 for the correction", "known_error": "Seventeen donors' levels were 0.19 eV from measured ones on average, but the six deeper than 0.1 eV were 0.4 off and the worst 1.7."}, "notes": ["Charges from +1 to −1 were calculated, in a supercell of 48 atoms whose images lie 11.1 Å apart. There, at one mean-value k-point, away from Γ, VASP relaxed nine defect structures with PBEsol, and then, with r²SCAN+rVV10, the best at each charge that the defect held. A relaxation stops, often at its first step in the second functional, once it is predicted to gain under 4 meV more in the first or 8 meV in the second, and that gain is counted. One that runs out of steps may have up to 50 meV left. The size correction (after Kumagai and Oba) uses a static permittivity of 10.9 to 11.8 by axis.", "Only the nearest neighbours are listed, so longer bonds may be left out.", "The remaining notes are on the crystal's structure and ground state.", "The gap in r²SCAN+rVV10 is typically 20 to 30% too narrow, by our tests."], "values": {"host_band_gap_eV": 1.86, "stable_charges": [1, 0], "transition_levels": [{"charges": "+1/0", "above_valence_band_eV": 1.61, "below_conduction_band_eV": 0.25}]}, "structure": {"cell": {"a": 5.934, "b": 6.011, "c": 11.674}, "sites": [["Mg", "4c", 0, 0.25, 0.1169], ["Sn", "4c", 0, 0.25, 0.6235], ["As", "4a", 0.7562, 0, 0.25], ["P", "4b", 0.25, 0.9916, 0]], "relaxed_in": "r²SCAN+rVV10", "starting_structure": "a calculated one from the Open Quantum Materials Database"}, "ground_state": {"method": "r²SCAN+rVV10", "program": "our DFT code", "energy_above_hull_meV_per_atom": 3, "magnetic_order": "none"}, "notes_on_the_results": {"notes": ["VASP then ran DD-RSH-CAM on three of the defect's structures and on the perfect cell, with the atoms held. Those are the states that were stable in r²SCAN or might become so, and the hybrid hasn't tested any other charge. The valence-band top is the perfect cell's highest level, moved by r²SCAN's step from its k-point to the true top, and the gap of 1.9 eV is DD-RSH-CAM's by our DFT code. These values leave out spin–orbit coupling, which narrows the ground state's gap by 0.04 eV. DD-RSH-CAM's share of exact exchange falls from 100% at short range to 11% at long range, which is the inverse of the crystal's electronic permittivity, and is half way between at 0.4 Å.", "As the Fermi level rises through the gap, the defect's charge goes from +1 to 0. (+1/0) lies 1.61 eV above the valence-band top and 0.25 eV below the conduction-band bottom. No negative state was found to be stable in the gap (though the crossing (0/−1) lies only 0.07 eV inside the conduction band).", "Counting from the valence-band top, the study from r²SCAN+rVV10's energies, in HSE06's gap of 1.7 eV, has (+1/0) at 1.32 eV; (0/−1) at 1.70 eV. That puts (+1/0) 0.39 eV and (0/−1) 0.01 eV below HSE06's conduction-band bottom.", "At a charge of +1, it has 2 P at 2.51 Å and 2 As at 2.61 Å, where Sn had 2 P at 2.53 Å and 2 As at 2.60 Å. At a charge of 0, with one unpaired electron and 82% of the atoms' spin on two As, two P and one Sb, it has 2 P at 2.60 Å and 2 As at 2.68 Å, where Sn had 2 P at 2.53 Å and 2 As at 2.60 Å."]}, "run_times": {"this_property": ["Our DFT code, r²SCAN DFPT permittivity and Born charges with their ground state (8 atoms, 135 k-points, 540-point k-mesh for the density and further k-points of its own for the field's response): 61 s on 16 vCPUs (AMD EPYC).", "Our DFT code, RPA@r²SCAN dielectric matrix at one q-point with its ground state (8 atoms, 4 k-points, 869 empty bands, 150 eV screening cutoff): 12 s on 16 vCPUs (AMD EPYC).", "Our DFT code, DD-RSH-CAM single point (8 atoms, 75 k-points): 62 s on 16 vCPUs (AMD EPYC).", "Our DFT code, DD-RSH-CAM's screened stand-in single point with band energies (8 atoms, 75 k-points, bands at 3 k-points): 96 s on 16 vCPUs (AMD EPYC).", "Our DFT code, r²SCAN single point, 2 runs (8 atoms): 4 s (48 k-points) and 14 s (200 k-points) on 4 vCPUs.", "Our DFT code, r²SCAN single point with band energies, 3 runs (8 atoms): from 5 s (5×5×5 k-mesh, bands at 4 k-points) to 22 s (48 k-points, bands at 76 k-points) on 4 vCPUs, summing to 41 s.", "Our DFT code, HSE06 single point with band energies (8 atoms, 75 k-points, bands at 3 k-points): 69 s on 16 vCPUs (AMD EPYC).", "Our DFT code, r²SCAN DFPT Γ-point phonons, permittivity and Born charges with their ground state (8 atoms, 135 k-points, 540-point k-mesh for the density and further k-points of its own for the field's response): 82 s on 16 vCPUs (AMD EPYC).", "pydefect, finite-size charge corrections, 15 runs: 2 to 3 s each on 4 vCPUs, summing to 35 s.", "Its runs, timed or not, include those on the perfect crystal, and the semilocal search for the defect's structures."]}}